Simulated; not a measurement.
{"formula": "Na3Co3MnO8", "space_group": "R-3m", "property": "magnetic ground state among collinear orders", "method": {"name": "r²SCAN+U (U = 2.3 eV on Co and 1.7 eV on Mn)", "program": "dft", "known_error": "On oxides and halides with a U in our tests, it told rightly whether a magnet has a net moment or is an antiferromagnet in 158 of 184, missed measured ordered moments by 0.3 μB on average, and gave an order to 10 of 11 that really have none. Its competing phases and elements may have used any of our builds. Put on one zero, their energies agreed within 0.13 meV per atom in nine of ten, but about one magnetic run in fifty ended in another state."}, "notes": ["The moments are spins alone, and a site's is that within a sphere whose radius is about 0.4 of its atom's shortest bond.", "In our tests on oxides, the gap in r²SCAN with a U missed measured ones by 0.5 eV on average, and was about as often too wide as too narrow.", "The nearest spins form triangles, whose three spins can't all be opposed. So a non-collinear order, which this search leaves out, may be lower."], "caution": "Some of these results are doubtful; see the notes after them.", "values": {"magnetic_order": "antiferromagnetic", "kind_of_order_is_decided_in_this_method": true, "net_moment_μB_per_formula_unit": 0.0, "site_moments_μB": {"Mn": [2.66, -2.66]}, "list_of_orders": [{"order": "the ground state's order (spins opposed in 2/3 of the Mn–Mn pairs at 5.69 Å and 2/3 at 6.27 Å)", "energy_meV_per_magnetic_atom": -1.7}, {"order": "spins opposed in 2/3 of the Mn–Mn pairs at 5.69 Å and 1/3 at 6.27 Å", "energy_meV_per_magnetic_atom": -1.7}, {"order": "spins opposed in none of the Mn–Mn pairs at 5.69 Å and all at 6.27 Å", "energy_meV_per_magnetic_atom": -0.1}, {"order": "parallel spins", "energy_meV_per_magnetic_atom": 0}]}, "structure": {"cell": {"a": 5.694, "c": 16.01}, "sites": [["Na", "9d", 0.5, 0, 0.5], ["Co", "9e", 0.5, 0, 0], ["Mn", "3a", 0, 0, 0], ["O", "6c", 0, 0, 0.2707], ["O", "18h", 0.1648, 0.8352, 0.0623]], "relaxed_in": "r²SCAN+U (U = 2.3 eV on Co and 1.7 eV on Mn)", "starting_structure": "a calculated one, made by putting other elements into a structure from the Materials Project or the Crystallography Open Database and relaxing it with the learned potential PET-OMat"}, "ground_state": {"method": "r²SCAN+U", "program": "dft", "energy_above_hull_meV_per_atom": 8}, "notes_on_the_results": {"notes": ["By their coarse meshes of k-points, the list's energies can be several meV off.", "Spins are opposed in 2/3 of the Mn–Mn pairs at 5.69 Å and in 2/3 at 6.27 Å. The spins form alternating (012) layers, 4.2 Å apart.", "This is the lowest state found from ten collinear starts. The list's distances and energies, per Mn, are from rougher runs with fewer k-points, on the structure relaxed from parallel spins. With the full k-points, and relaxed only where that promised a gain, this state lies 1.7 meV per Mn below parallel spins. Relaxing this order promised next to no gain, so its structure is the one to which the parallel start relaxed. The list leaves out the state without moments, which lies at +3275.", "A run that starts from free atoms' orbitals, with high parallel spins, ends instead in another insulating state. That lies 202 meV per atom above the lowest state that a search of the orbitals finds, with both on a starting guess that a learned potential had relaxed and DFT hadn't."]}}